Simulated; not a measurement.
{"formula": "K6CuSi2O8", "space_group": "P-1", "property": "magnetic ground state among collinear orders", "method": {"name": "r²SCAN", "program": "dft", "known_error": "On insulators without a U in our tests, it told rightly whether a magnet has a net moment or is an antiferromagnet in 124 of 135, missed measured ordered moments by 0.4 μB on average, and gave an order to 9 of 22 that really have none. Its competing phases and elements may have used one too. Put on one zero, their energies agreed within 0.13 meV per atom in nine of ten, but about one magnetic run in fifty ended in another state."}, "notes": ["The moments are spins alone, and a site's is that within a sphere whose radius is about 0.4 of its atom's shortest bond.", "A label such as O1 counts that element's sites, in the structure's order."], "caution": "Some of these results are doubtful; see the notes after them.", "structure": {"cell": {"a": 6.17, "b": 6.675, "c": 7.499, "alpha": 83.28, "beta": 87.48, "gamma": 69.87}, "sites": [["K", "2i", 0.1996, 0.1953, 0.5255], ["K", "2i", 0.2738, 0.3137, 0.0597], ["K", "2i", 0.3462, 0.6701, 0.3347], ["Cu", "1a", 0, 0, 0], ["Si", "2i", 0.2186, 0.7399, 0.7685], ["O", "2i", 0.0191, 0.0423, 0.2526], ["O", "2i", 0.1677, 0.5318, 0.7144], ["O", "2i", 0.254, 0.7291, 0.9895], ["O", "2i", 0.4363, 0.7754, 0.6579]], "relaxed_in": "r²SCAN", "starting_structure": "a calculated one from the Materials Project"}, "values": {"magnetic_order": "antiferromagnetic", "kind_of_order_is_decided_in_this_method": true, "net_moment_μB_per_formula_unit": 0.0, "site_moments_μB": {"Cu": [0.61, -0.61], "O1": [0.09, -0.09], "O3": [0.08, -0.08]}, "list_of_orders": [{"order": "the ground state's order (spins opposed in all of the Cu–Cu pairs at 6.17 Å, none at 6.67 Å and all at 7.50 Å)", "energy_meV_per_magnetic_atom": -1.8}, {"order": "spins opposed in none of the Cu–Cu pairs at 6.17 Å, all at 6.67 Å and all at 7.50 Å", "energy_meV_per_magnetic_atom": -1.8}, {"order": "spins opposed in all of the Cu–Cu pairs at 6.17 Å, none at 6.67 Å and none at 7.50 Å", "energy_meV_per_magnetic_atom": -1.3}, {"order": "spins opposed in none of the Cu–Cu pairs at 6.17 Å, all at 6.67 Å and none at 7.50 Å", "energy_meV_per_magnetic_atom": -1.3}, {"order": "parallel spins", "energy_meV_per_magnetic_atom": 0}]}, "ground_state": {"method": "r²SCAN", "program": "dft", "energy_above_hull_meV_per_atom": 0}, "notes_on_the_results": {"notes": ["By their coarse meshes of k-points, the list's energies can be several meV off.", "Spins are opposed in all of the Cu–Cu pairs at 6.17 Å and in none at 6.67 Å. The spins form alternating (101) layers, 4.6 Å apart. With its spins parallel, the net moment is 1.00 μB per formula unit, which counts the spin outside the spheres too.", "This is the lowest state found from nine collinear starts. The list's distances and energies, per Cu, are from rougher runs with fewer k-points, on the structure relaxed from parallel spins. With the full k-points, and relaxed only where that promised a gain, this state lies 1.8 meV per Cu below parallel spins. Relaxing this order promised next to no gain, so its structure is the one to which the parallel start relaxed. The list leaves out further states, from −0.5 up.", "Without a U, the gap in r²SCAN of a compound with moments on an open d shell can be several times too narrow."]}}